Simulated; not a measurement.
{"formula": "KAu(IO3)4", "space_group": "C2", "property": "surface energy and band edges", "of": {"face": "(2 0 -1)", "termination": "half a plane of K, with I at 0.21 Å beneath it as cut"}, "method": {"name": "r²SCAN on a slab", "program": "dft"}, "notes": ["The cut leaves half of one plane on each side, and a face that ends in a whole plane can have very different values.", "The cut breaks 12.3 K–O (2.76 to 3.47 Å) bonds per nm², for the two new faces together.", "The slab is bare and stoichiometric. A learned potential (PET-OMat) chose its cut and starting positions, from which r²SCAN relaxed it.", "The values leave out spin–orbit coupling.", "The remaining notes are on the crystal's structure and ground state.", "In our tests on compounds of Rh, Ir, Pd, Pt or Au with oxygen or a halogen, the gap in r²SCAN was typically 30 to 50% narrower than HSE06's, which may itself be too wide."], "caution": "Some of these results are doubtful; see the notes after them.", "values": {"surface_energy_J_per_m2": null, "ionisation_energy_eV": null, "electron_affinity_eV": null}, "structure": {"cell": {"a": 13.477, "b": 5.485, "c": 8.373, "beta": 108.96}, "sites": [["K", "2a", 0, -0.008, 0], ["Au", "2b", 0, 0.8187, 0.5], ["I", "4c", 0.1533, 0.506, 0.3423], ["I", "4c", 0.1786, 0.5553, 0.8341], ["O", "4c", 0.0263, 0.4297, 0.1983], ["O", "4c", 0.1029, 0.8366, 0.7308], ["O", "4c", 0.1177, 0.82, 0.4043], ["O", "4c", 0.15, 0.3466, 0.5291], ["O", "4c", 0.1984, 0.1473, 0.1888], ["O", "4c", 0.1962, 0.6819, 0.0409]], "relaxed_in": "r²SCAN", "starting_structure": "a calculated one from the Materials Project", "slab": {"atoms": 72, "thickness_A": 12.0, "surface_cell": {"a": 5.49, "b": 17.76, "gamma": 90.0}}}, "ground_state": {"method": "r²SCAN", "program": "dft", "energy_above_hull_meV_per_atom": 0, "magnetic_order": "none"}, "notes_on_the_results": {"notes": ["More than 3.5 Å below the face, neighbouring atoms move 0.5 Å against each other as the slab relaxes, so it may no longer be a piece of this crystal. So its figures are unreliable, and none is given as a value."], "on_the_method": {"known_error": "None applies, since it gives no value."}}, "run_times": {"this_property": ["The learned potential PET-OMat, first guess at the structure, which DFT may not use (18 atoms): 10 s on 4 vCPUs (Intel Xeon).", "The learned potential PET-OMat, screening and relaxations of candidate slabs, 5 runs (at most 128 atoms): from 96 s (1 face) to 19 min (13 faces) on 16 vCPUs (AMD EPYC), summing to 33 min.", "r²SCAN single point, 13 runs: from 22 s (54 atoms, 12 k-points, cell with vacuum) to 23 min (180 atoms, 24 k-points, cell with vacuum) on 16 vCPUs, summing to 51 min.", "r²SCAN single point, 5 runs: from 30 s (18 atoms, 48 k-points) to 50 s (36 atoms, 6 k-points, cell with vacuum) on 4 vCPUs (Intel Xeon), summing to 3.2 min.", "r²SCAN relaxation in a fixed cell, 3 runs (cell with vacuum): from 37 s (54 atoms, 6 k-points, 6 steps) to 71 s (72 atoms, 3 k-points, 10 steps) on 16 vCPUs (Intel Xeon), summing to 2.5 min.", "r²SCAN single point with band energies (54 atoms, 12 k-points, bands at 22 k-points, cell with vacuum): 1.7 min on 16 vCPUs (Intel Xeon).", "r²SCAN single point with band energies, 2 runs (18 atoms, bands at 1 k-point): 27 s (36 k-points) and 27 s (30 k-points) on 4 vCPUs (Intel Xeon).", "HSE06 single point with band energies (18 atoms, 36 k-points, bands at 3 k-points): 70 s on 16 vCPUs (Intel Xeon).", "HSE06 single point (36 atoms, 6 k-points, cell with vacuum): 2.2 min on 16 vCPUs (Intel Xeon).", "Together these used 25 vCPU-hours.", "These runs were for 6 cuts of its faces together."]}}